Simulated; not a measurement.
{"series": "Core levels after a step on bare GaAs(110): HfL₄ dissociates at its bond to L", "what_changes": "the ligand L", "about": "These values are gathered from the members' own records, and the series may have further members that aren't given here. A pair of members is compared in the methods that have both. The methods disagree on it if two put it in opposite orders, each by more than any stated margin, and it's otherwise too close to tell if one is within that margin. Signs are counted likewise. A percentage is null where the mean size is within the margin. Agreement between methods doesn't show that they're right.", "quantities": [{"quantity": "Hf 4f7/2 binding energy from the clean face's vacuum level, in eV", "methods_and_checks": ["Plane-wave PAW DFT in VASP 6.6.1, as the difference of total energies with and without a core hole, corrected on a surface for the hole's periodic images. Each functional takes the same structure, which r²SCAN+rVV10 in our DFT code relaxed, mostly from a learned potential's proposal. Each element's binding energies are tied to one measured line, so the functionals' agreement on their size shows little, and it's their changes between members that test them. The runs have a frozen core, and on our test molecules r²SCAN's 2p shifts of Al, Si, P and S were on average 6 to 7% larger than all-electron PySCF's, by up to 0.6 eV, and some metals' were off by as large a share or more. A small shift whose initial- and final-state parts nearly cancel can be off by a larger one. A member with unlike atoms of an element gives the sort that its note names. Unless the quantity names an element, that atom can be of another element from one member to the next, as the one that binds comes first. Outside metals each face has its own zero, its vacuum level, so a change of binding energy between faces includes that of their potentials, and spectra wouldn't show it as it stands. Members can differ in their site and coverage, and their own records have the known errors."], "members": [{"member": "Cl", "note": "4f7/2 of Hf in Cl3Hf, bonded to 3 Cl, and to As of the surface; its own record has a doubt; its sort is unchecked against measurements. Its energy was slow to settle, probably as electrons drifted into a level that the hole pulls down, so every functional's value may include some or all of that transfer.", "r²SCAN": 22.13, "HSE06": 22.18, "PBEsol": 21.7}, {"member": "NMe₂", "note": "4f7/2 of Hf in C6H18HfN3, bonded to 3 N, and to 2 As of the surface; its own record has a doubt; its sort is unchecked against measurements. Its energy was slow to settle, probably as electrons drifted into a level that the hole pulls down, so every functional's value may include some or all of that transfer.", "r²SCAN": 20.87, "HSE06": 20.86, "PBEsol": 20.51}], "agreement": {"margin": 0.1, "all methods": {"on_each_member's_sign": {"agree": 2, "disagree": 0}, "on_each_pair's_order": {"agree": 1, "disagree": 0}}, "HSE06 against r²SCAN": {"on_each_member's_sign": {"agree": 2, "disagree": 0}, "on_each_pair's_order": {"agree": 1, "disagree": 0}, "mean_difference": 0.02, "mean_absolute_difference_as_percent_of_the_mean_size": 0.1, "mean_absolute_difference_in_changes_between_members_as_percent_of_their_mean_size": 4.8}, "PBEsol against r²SCAN": {"on_each_member's_sign": {"agree": 2, "disagree": 0}, "on_each_pair's_order": {"agree": 1, "disagree": 0}, "mean_difference": -0.395, "mean_absolute_difference_as_percent_of_the_mean_size": 1.8, "mean_absolute_difference_in_changes_between_members_as_percent_of_their_mean_size": 5.6}}}, {"quantity": "shift from the substrate's own line, of a surface atom that the species has changed, in eV", "methods_and_checks": ["Plane-wave PAW DFT in VASP 6.6.1, as the difference of total energies with and without a core hole, corrected on a surface for the hole's periodic images. Each functional takes the same structure, which r²SCAN+rVV10 in our DFT code relaxed, mostly from a learned potential's proposal. Each element's binding energies are tied to one measured line, so the functionals' agreement on their size shows little, and it's their changes between members that test them. The runs have a frozen core, and on our test molecules r²SCAN's 2p shifts of Al, Si, P and S were on average 6 to 7% larger than all-electron PySCF's, by up to 0.6 eV, and some metals' were off by as large a share or more. A small shift whose initial- and final-state parts nearly cancel can be off by a larger one. A member with unlike atoms of an element gives the sort that its note names. Unless the quantity names an element, that atom can be of another element from one member to the next, as the one that binds comes first. Outside metals each face has its own zero, its vacuum level, so a change of binding energy between faces includes that of their potentials, and spectra wouldn't show it as it stands. Members can differ in their site and coverage, and their own records have the known errors."], "members": [{"member": "Cl", "note": "2p3/2 of surface Ga bonded to 3 As, and to Cl of the species; its sort is unchecked against measurements", "r²SCAN": 0.14, "HSE06": 0.15, "PBEsol": 0.12}, {"member": "NMe₂", "note": "2p3/2 of surface Ga bonded to 3 As, and to N of the species; its sort is unchecked against measurements", "r²SCAN": -0.22, "HSE06": -0.22, "PBEsol": -0.21}], "agreement": {"margin": 0.1, "all methods": {"on_each_member's_sign": {"agree": 2, "disagree": 0}, "on_each_pair's_order": {"agree": 1, "disagree": 0}}, "HSE06 against r²SCAN": {"on_each_member's_sign": {"agree": 2, "disagree": 0}, "on_each_pair's_order": {"agree": 1, "disagree": 0}, "mean_difference": 0.005, "mean_absolute_difference_as_percent_of_the_mean_size": 2.8, "mean_absolute_difference_in_changes_between_members_as_percent_of_their_mean_size": 2.8}, "PBEsol against r²SCAN": {"on_each_member's_sign": {"agree": 2, "disagree": 0}, "on_each_pair's_order": {"agree": 1, "disagree": 0}, "mean_difference": -0.005, "mean_absolute_difference_as_percent_of_the_mean_size": 8.3, "mean_absolute_difference_in_changes_between_members_as_percent_of_their_mean_size": 8.3}}}]}